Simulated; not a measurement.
{"formula": "YRuF6", "space_group": "R-3", "property": "orbital make-up of the electronic states", "method": {"name": "r²SCAN, with Löwdin's projections of the states", "program": "our DFT code", "known_error": "In our tests on 61 crystals, our DFT code and VASP agreed within 0.05 eV on a centre and 1 point on a share nine times in ten, but another choice of orbitals often changes a share by 10 to 60% of itself, and typically moves a centre by 0.1 eV, or by 0.3 for an early metal's d and 0.7 for a metal's p."}, "notes": ["Our DFT code projects the states on free atoms' orbitals, made orthogonal by Löwdin's method, and our own script averages over energy, so counts and shares are approximate.", "A shell's centre is the mean energy of the middle 80% of its filled states, over all its element's atoms, and its marks are the means around their 10% and 90% points. Its count includes its share of the bonds, so a formally empty shell has one too.", "What a shell has below the lowest energy that is counted, as in the 2s bands of N, O and F, is left out, so its count can be short.", "Energies are from the valence-band top, and states are counted down to −12 eV. A shell may have gaps between its marks, so its centre is a mean and needn't be a level. Weight in a distant band can pull a mark far out, and the centre too.", "The shares of the highest filled and the lowest empty state are means over any states that are degenerate with them. Those within 0.3 eV can differ, since a flatter band nearby can outweigh that state.", "The rest of the states lies in shells that aren't named, such as most elements' outer s, or in no orbital, as between the atoms. Most metals' empty p shells aren't projected on, so their neighbours' counts and shares take in part of that weight.", "The d shell of Y is wide enough to take in part of the neighbours' states, so its weight in the filled states can be too high.", "The remaining notes are on the crystal's structure and ground state.", "r²SCAN can choose the wrong magnetic order, or give one to a crystal that really has none."], "caution": "The crystal's structure or ground state is in some doubt; see the notes after the results.", "structure": {"cell": {"a": 5.408, "c": 14.527}, "sites": [["Y", "3a", 0, 0, 0], ["Ru", "3b", 0, 0, 0.5], ["F", "18f", -0.0511, 0.3002, 0.9133]], "relaxed_in": "r²SCAN", "starting_structure": "a calculated one from the Open Quantum Materials Database"}, "values": {"filled_shells": {"Y 4d": {"electrons_per_atom": 0.9, "centre_eV": -6.01, "lower_mark_eV": -7.4, "upper_mark_eV": -3.8}, "Ru 4d": {"electrons_per_atom": 6.0, "centre_eV": -2.33, "lower_mark_eV": -7.1, "upper_mark_eV": -0.1}, "F 2p": {"electrons_per_atom": 5.6, "centre_eV": -5.44, "lower_mark_eV": -7.0, "upper_mark_eV": -4.4}}, "shares_within_0.3_eV_of_the_valence_band_top_percent": {"Ru 4d": 81, "F 2p": 17, "Y 4d": 1, "the rest": 1}, "shares_within_0.3_eV_of_the_conduction_band_bottom_percent": {"Ru 4d": 85, "F 2p": 13, "Y 4d": 1, "the rest": 1}, "shares_of_the_highest_filled_state_percent": {"Ru 4d": 80, "F 2p": 19, "the rest": 1}, "shares_of_the_lowest_empty_state_percent": {"Ru 4d": 86, "F 2p": 10, "Y 4d": 4, "the rest": 1}, "other_spins_edge_below_the_valence_band_top_eV": 0.43, "other_spins_edge_above_the_conduction_band_bottom_eV": 1.4, "top_and_bottom_have_opposite_spins": false}, "ground_state": {"method": "r²SCAN", "program": "our DFT code", "energy_above_hull_meV_per_atom": 81, "magnetic_order": "ferromagnetic", "kind_of_order_is_decided_in_this_method": false}, "notes_on_the_results": {"notes": ["The remaining notes are on the crystal's structure and ground state.", "The magnetic order is undecided, since the lowest states are too close to rank with confidence.", "The gap depends on the order: in r²SCAN and on the same k-points, another state, with opposed spins and no net moment, has a gap that is 0.09 eV wider.", "Without a U, the gap in r²SCAN of a compound with moments on an open d shell can be several times too narrow.", "The ground state leaves out spin–orbit coupling, which is strong on Ru, and can change or remove the moments, and with them the order and any gap."]}, "run_times": {"this_property": ["Our DFT code, r²SCAN single point with density of states (8 atoms, 7×7×7 k-mesh, 13×13×13 k-mesh for the density of states, spin-polarised): 22 s on 16 vCPUs (AMD EPYC)."]}}